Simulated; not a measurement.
{"material": "amorphous SiO₂/largely crystalline HfO₂ with an oxide layer of 75% Y and 25% Gd", "family": "dipole layers between amorphous silica and largely crystalline hafnia", "design": {"dopant": "Y", "codopant": "Gd", "share": 25}, "added_cations_1e14_per_cm2": {"Gd": 1.81, "Y": 5.44}, "method": "Learned potentials made this structure. NEP89 quenched the two films, and PET-MAD relaxed them, and then, with every mass set to 25 u, melted the middle of the stack at 5000 K, held it at 3200 K for 4.5 ps, cooled it to 1400 K in 9 ps and then to 100 K, and relaxed it. r²SCAN in VASP at 420 eV (PAW, Γ point, dipole correction) then relaxed it for up to 12 steps, towards 0.12 eV/Å. Atoms tagged 0 stayed where the potentials put them, and those tagged 2 moved as one body. A threshold shift is the vacuum step of a blank, which is the same stack with a layer of HfO₂, less this stack's. The learned potential is poor for open 4f shells, so it melted Y in place of Gd, and only the DFT relaxation tells the two apart. There Gd is trivalent, with its 4f electrons held in the core, so their levels are left out of the gap. Our DFT code has no PAW file of Eu, Gd or Yb with 4f in the core, so VASP calculated these cells. The undoped ones are our DFT code's.", "check_against_measurements": "This method missed its check: for six elements, differences between mean shifts were 0.32 V off, where 0.25 was allowed and predicting no change gives 0.44. That supports a large change's direction, and not its size. The other quantities are unchecked. Measured with Gd alone, in other stacks: about −0.35 V from a cap of unknown dose, though +0.11 V without the gate's silicon overlayer (Caraveo-Frescas et al., Applied Physics Letters, 2012). Measured with Y alone, in other stacks: −0.14 V for 0.1 nm of its oxide, and −0.22 V for 0.7 nm (Zheng et al., IEEE Transactions on Electron Devices, 2022).", "limits": "There is no silicon channel, gate metal or fixed charge, and the layer was put at the interface by hand. The potentials have no explicit long-range electrostatics. PET-MAD's energies favour large dipoles more than r²SCAN's do, so it probably exaggerates differences between layers. The slab's free faces can set its gap. The melt's height is fixed by an assumed volume for each oxide, which the added thickness mostly repeats.", "note": "This is one small glass. Its step scatters from glass to glass by 0.6 to 1.2 V, depending on the layer, so only the mean of many is a prediction. A state's shares are of its weight inside VASP's PAW spheres, and another division would give other shares.", "zero_of_the_shifts": "The blank only adds HfO₂ to HfO₂, which should shift nothing, yet its vacuum step lies 0.26 ± 0.05 V from that of the stack with no layer, for an unknown cause. So the zero of these shifts is unsure by about that much, and those from the blank were mostly more negative than the measured ones.", "threshold_shift_of_all_cells_V": {"mean": -0.417, "standard_error": 0.066, "cells": 128, "mean_from_the_stack_with_no_layer": -0.152}, "r2SCAN": {"vacuum_step_hafnia_less_silica_eV": -0.866, "slab_gap_eV": 4.112, "highest_filled_state_shares": {"O": 0.94, "Si": 0.0, "Hf": 0.06, "Gd": 0.0, "Y": 0.0}, "lowest_empty_state_shares": {"O": 0.15, "Si": 0.0, "Hf": 0.83, "Gd": 0.0, "Y": 0.02}, "threshold_shift_V": 0.319, "largest_force_left_eV_per_angstrom": 0.096, "dopants": {"Gd": {"effective_coordination_number": 4.91, "oxygen_bond_angstrom": 2.286, "share_of_its_oxygens_on_Si": 0.82, "share_of_its_oxygens_on_Hf": 0.18}, "Y": {"effective_coordination_number": 5.14, "oxygen_bond_angstrom": 2.268, "share_of_its_oxygens_on_Si": 0.52, "share_of_its_oxygens_on_Hf": 0.52}}, "Si_O_Si_bridges": 39, "oxygens_on_one_Si": 18, "O_O_bonds": 0}, "structure_from_the_learned_potentials": {"cell_angstrom": [10.5, 10.5, 29.0], "elements": "O O Si Si O O O O O Si O O O Si Si Si O O Si O Si O O Si O Si O Si O O O O O O O Si Si O Si O Si Si Si O O O Si Si O Si O O O O Si O O Si O O O O O O Si O O O O O Si O Hf O O O O Hf Hf Hf O O O O O Hf O Hf O Hf O O O O Hf Hf O O Hf O O O Hf Hf Hf O O O O Hf O O Hf O O Hf Hf O O O O O O O O Hf O Hf O O O O Hf O O O Hf Hf O Hf O O Hf O O Gd Y O O O O O O O O O Y Y O Y Gd O Y Y", "tags": "01011100010100111110101100111011011000000010000101000001101110110101001122121222111121212111222212121112122211222112112212211112111212212221121211111111111111111111", "positions_angstrom": [[4.548, 9.423, 6.1], [9.951, 3.556, 9.088], [1.286, 8.733, 8.709], [0.677, 2.601, 9.538], [3.833, 2.502, 15.67], [5.9, 1.567, 12.636], [8.358, 1.677, 8.27], [8.595, 7.397, 7.563], [8.01, 4.345, 7.375], [4.675, 6.492, 10.107], [7.079, 8.586, 5.61], [3.623, 0.784, 10.521], [4.397, 6.359, 8.487], [4.321, 5.8, 6.99], [7.318, 8.128, 13.517], [6.763, 1.811, 13.995], [8.924, 8.612, 9.728], [7.336, 3.613, 9.727], [7.551, 5.039, 10.428], [0.946, 1.65, 8.252], [9.349, 7.235, 8.978], [2.76, 8.645, 8.021], [5.937, 1.288, 9.54], [2.165, 6.966, 14.76], [8.089, 6.135, 5.384], [7.242, 4.876, 6.031], [0.53, 4.769, 17.542], [4.333, 1.872, 9.598], [6.236, 1.17, 15.378], [6.336, 0.711, 5.128], [4.623, 8.031, 10.56], [3.508, 5.582, 10.867], [6.229, 2.314, 7.167], [5.756, 8.547, 13.244], [4.003, 8.436, 18.873], [0.662, 1.818, 6.641], [0.393, 9.435, 6.034], [3.767, 2.085, 8.102], [6.037, 2.273, 5.57], [2.039, 2.406, 6.065], [8.977, 3.139, 7.839], [6.831, 1.205, 8.168], [0.655, 0.074, 11.21], [0.237, 0.528, 5.735], [6.647, 10.227, 7.547], [4.456, 2.57, 5.429], [3.451, 2.866, 6.684], [8.452, 9.129, 11.144], [1.895, 8.942, 5.592], [3.162, 3.998, 11.032], [9.952, 2.892, 6.556], [6.951, 3.549, 5.058], [3.434, 4.455, 6.967], [9.718, 8.455, 5.441], [8.378, 7.651, 5.976], [4.468, 3.297, 10.324], [1.877, 3.513, 10.081], [3.227, 8.516, 6.447], [8.03, 7.865, 12.086], [2.923, 3.391, 12.486], [1.334, 0.376, 12.624], [3.613, 6.975, 6.12], [6.422, 9.723, 17.896], [6.171, 5.901, 10.468], [6.135, 9.835, 6.05], [8.749, 5.99, 9.803], [0.512, 7.299, 8.886], [8.326, 1.644, 13.488], [0.296, 9.447, 7.647], [5.799, 5.492, 6.424], [4.452, 8.731, 14.267], [1.297, 9.584, 10.107], [1.534, 0.236, 22.412], [5.369, 8.991, 21.933], [4.077, 3.281, 19.992], [0.166, 0.24, 23.885], [6.895, 7.392, 20.213], [9.371, 1.986, 23.512], [1.534, 7.236, 22.411], [9.371, 8.985, 23.515], [9.103, 5.311, 19.088], [4.497, 5.063, 16.37], [1.636, 0.204, 20.246], [6.379, 7.002, 17.572], [5.414, 7.239, 23.891], [4.353, 6.788, 17.418], [8.226, 0.236, 23.94], [3.509, 5.202, 20.181], [2.646, 1.986, 22.128], [7.068, 5.603, 19.076], [1.644, 3.984, 20.24], [2.064, 6.989, 20.384], [0.167, 7.239, 23.886], [8.226, 3.737, 23.939], [4.118, 8.985, 23.516], [6.783, 7.237, 22.417], [0.092, 1.518, 10.641], [0.119, 5.492, 21.928], [9.205, 3.956, 17.269], [7.894, 1.987, 22.129], [1.032, 1.447, 15.126], [6.615, 0.286, 20.318], [5.625, 3.396, 16.212], [1.534, 3.737, 22.411], [2.075, 8.89, 19.426], [8.225, 7.236, 23.942], [5.414, 0.238, 23.89], [7.895, 5.488, 22.128], [1.88, 5.406, 14.652], [2.523, 1.977, 19.702], [7.897, 8.986, 22.129], [5.415, 3.738, 23.891], [4.118, 5.486, 23.517], [2.498, 7.261, 16.388], [9.926, 9.957, 16.217], [4.119, 1.985, 23.518], [0.61, 1.006, 16.985], [7.188, 4.408, 17.315], [0.12, 8.991, 21.928], [5.368, 5.491, 21.934], [1.698, 9.816, 17.614], [0.166, 3.738, 23.884], [2.974, 3.737, 23.939], [2.718, 5.578, 18.369], [9.772, 9.851, 11.825], [5.757, 2.071, 19.772], [1.992, 2.254, 17.846], [6.783, 0.236, 22.418], [9.431, 4.035, 15.376], [6.769, 3.803, 20.172], [5.029, 5.792, 19.138], [2.974, 0.236, 23.94], [0.449, 8.228, 16.615], [0.119, 1.991, 21.926], [2.647, 8.987, 22.125], [9.603, 2.076, 17.642], [9.37, 5.486, 23.513], [6.782, 3.737, 22.417], [5.368, 1.992, 21.933], [0.588, 5.718, 19.283], [8.062, 9.317, 14.308], [2.973, 7.236, 23.938], [5.866, 9.016, 19.66], [2.646, 5.487, 22.127], [7.313, 10.243, 11.101], [5.055, 9.917, 11.434], [9.928, 0.123, 14.044], [3.923, 10.159, 13.728], [4.917, 8.694, 15.833], [0.59, 7.699, 18.636], [7.317, 6.863, 14.501], [0.894, 7.996, 14.617], [9.286, 7.269, 16.679], [4.114, 0.778, 19.22], [6.605, 3.45, 14.422], [5.774, 2.175, 17.781], [2.36, 4.247, 16.404], [7.597, 2.116, 11.219], [8.032, 4.478, 11.913], [7.562, 8.425, 16.41], [2.884, 1.652, 13.695], [3.46, 7.5, 13.923], [8.187, 4.931, 14.001], [4.81, 0.33, 16.927]]}, "structure_after_r2SCAN": {"cell_angstrom": [10.5, 10.5, 29.0], "elements": "O O Si Si O O O O O Si O O O Si Si Si O O Si O Si O O Si O Si O Si O O O O O O O Si Si O Si O Si Si Si O O O Si Si O Si O O O O Si O O Si O O O O O O Si O O O O O Si O Hf O O O O Hf Hf Hf O O O O O Hf O Hf O Hf O O O O Hf Hf O O Hf O O O Hf Hf Hf O O O O Hf O O Hf O O Hf Hf O O O O O O O O Hf O Hf O O O O Hf O O O Hf Hf O Hf O O Hf O O Gd Y O O O O O O O O O Y Y O Y Gd O Y Y", "tags": "01011100010100111110101100111011011000000010000101000001101110110101001122121222111121212111222212121112122211222112112212211112111212212221121211111111111111111111", "positions_angstrom": [[4.548, 9.423, 6.1], [9.945, 3.544, 9.097], [1.286, 8.733, 8.709], [0.702, 2.622, 9.532], [4.067, 2.684, 15.72], [6.127, 1.758, 12.636], [8.358, 1.677, 8.27], [8.595, 7.397, 7.563], [8.01, 4.345, 7.375], [4.703, 6.545, 10.093], [7.079, 8.586, 5.61], [3.631, 0.879, 10.565], [4.397, 6.359, 8.487], [4.321, 5.8, 6.99], [7.418, 8.228, 13.545], [6.98, 1.99, 14.006], [8.968, 8.634, 9.727], [7.343, 3.627, 9.736], [7.56, 5.064, 10.423], [0.946, 1.65, 8.252], [9.355, 7.249, 8.975], [2.76, 8.645, 8.021], [5.928, 1.295, 9.535], [2.297, 7.162, 14.866], [8.089, 6.135, 5.384], [7.242, 4.876, 6.031], [0.739, 4.935, 17.619], [4.349, 1.932, 9.601], [6.459, 1.323, 15.374], [6.336, 0.711, 5.128], [4.691, 8.093, 10.526], [3.514, 5.67, 10.845], [6.229, 2.314, 7.167], [5.864, 8.652, 13.26], [4.171, 8.644, 18.927], [0.662, 1.818, 6.641], [0.393, 9.435, 6.034], [3.767, 2.085, 8.102], [6.037, 2.273, 5.57], [2.039, 2.406, 6.065], [8.977, 3.139, 7.839], [6.831, 1.205, 8.168], [0.743, 0.102, 11.225], [0.237, 0.528, 5.735], [6.647, 10.227, 7.547], [4.456, 2.57, 5.429], [3.451, 2.866, 6.684], [8.543, 9.182, 11.147], [1.895, 8.942, 5.592], [3.168, 4.087, 10.991], [9.952, 2.892, 6.556], [6.951, 3.549, 5.058], [3.434, 4.455, 6.967], [9.718, 8.455, 5.441], [8.378, 7.651, 5.976], [4.465, 3.383, 10.272], [1.882, 3.571, 10.05], [3.227, 8.516, 6.447], [8.108, 7.934, 12.104], [2.925, 3.512, 12.457], [1.431, 0.424, 12.636], [3.613, 6.975, 6.12], [6.606, 9.959, 17.913], [6.187, 5.932, 10.459], [6.135, 9.835, 6.05], [8.754, 6.002, 9.781], [0.512, 7.299, 8.886], [8.54, 1.765, 13.502], [0.296, 9.447, 7.647], [5.799, 5.492, 6.424], [4.583, 8.931, 14.29], [1.335, 9.602, 10.098], [1.814, 0.427, 22.402], [5.649, 9.181, 21.922], [4.318, 3.471, 19.991], [0.445, 0.43, 23.874], [7.129, 7.604, 20.222], [9.651, 2.176, 23.502], [1.813, 7.427, 22.4], [9.651, 9.175, 23.504], [9.302, 5.508, 19.126], [4.697, 5.267, 16.425], [1.933, 0.39, 20.275], [6.52, 7.274, 17.633], [5.694, 7.43, 23.88], [4.518, 6.988, 17.475], [8.506, 0.426, 23.93], [3.736, 5.375, 20.182], [2.926, 2.177, 22.118], [7.277, 5.83, 19.08], [1.896, 4.157, 20.253], [2.302, 7.162, 20.397], [0.446, 7.43, 23.875], [8.505, 3.927, 23.929], [4.398, 9.175, 23.506], [7.062, 7.427, 22.407], [0.147, 1.542, 10.655], [0.398, 5.682, 21.917], [9.404, 4.237, 17.252], [8.174, 2.177, 22.118], [1.189, 1.509, 15.169], [6.824, 0.472, 20.322], [5.85, 3.648, 16.224], [1.813, 3.927, 22.401], [2.241, 9.053, 19.462], [8.505, 7.426, 23.931], [5.694, 0.429, 23.879], [8.174, 5.678, 22.117], [2.095, 5.587, 14.77], [2.766, 2.158, 19.706], [8.176, 9.176, 22.118], [5.694, 3.929, 23.881], [4.398, 5.676, 23.507], [2.666, 7.511, 16.469], [10.004, 10.116, 16.295], [4.399, 2.176, 23.507], [0.707, 1.172, 17.026], [7.385, 4.688, 17.311], [0.399, 9.181, 21.918], [5.648, 5.682, 21.923], [1.745, 9.982, 17.706], [0.445, 3.928, 23.873], [3.253, 3.928, 23.929], [2.938, 5.756, 18.39], [9.866, 9.878, 11.842], [6.002, 2.279, 19.768], [2.142, 2.377, 17.871], [7.063, 0.426, 22.407], [9.658, 4.331, 15.367], [7.005, 4.001, 20.169], [5.248, 5.992, 19.168], [3.254, 0.426, 23.929], [0.547, 8.397, 16.724], [0.398, 2.182, 21.916], [2.927, 9.177, 22.114], [9.744, 2.343, 17.575], [9.65, 5.677, 23.503], [7.062, 3.927, 22.407], [5.647, 2.182, 21.923], [0.775, 5.875, 19.36], [8.188, 9.427, 14.296], [3.253, 7.426, 23.928], [6.072, 9.212, 19.654], [2.926, 5.677, 22.116], [7.426, 10.321, 11.07], [5.15, 10.002, 11.393], [10.071, 0.186, 14.082], [4.096, 10.349, 13.689], [5.073, 8.941, 15.844], [0.766, 7.824, 18.7], [7.44, 6.968, 14.532], [0.967, 8.123, 14.73], [9.384, 7.452, 16.804], [4.362, 1.012, 19.184], [6.848, 3.625, 14.454], [6.022, 2.436, 17.781], [2.572, 4.396, 16.489], [7.804, 2.164, 11.215], [8.11, 4.527, 11.889], [7.704, 8.671, 16.438], [2.976, 1.796, 13.716], [3.538, 7.739, 13.98], [8.41, 5.117, 13.935], [5.018, 0.606, 16.929]]}, "run_times": ["melt and quench of 2 cells with the learned potential PET-MAD, 64 runs (164 atoms): 2,762 to 4,802 s each on 4 vCPUs (AMD EPYC, Intel Xeon).", "r²SCAN relaxation in VASP, 128 runs (164 atoms): 996 to 7,577 s each on 16 vCPUs (AMD EPYC, Intel Xeon).", "HSE06 single point in VASP, 4 runs (164 atoms): 1,537 to 2,194 s each on 16 vCPUs (AMD EPYC, Intel Xeon)."]}